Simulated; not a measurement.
{"formula": "Sr2YOsO6", "space_group": "P2_1/c", "property": "Mössbauer parameters", "of": {"nucleus": "189Os"}, "method": {"name": "r²SCAN", "program": "dft", "known_error": "These runs use the DFT code's usual PAW data, as the ground state did."}, "notes": ["The parameters are for atoms at rest. Velocities are for the γ ray of 36.2 keV. The coupling is eQVzz, for the ground level's tabulated quadrupole moment Q of +860 mb (Stone, IAEA, INDC(NDS)-0833, 2021).", "The hyperfine field rests on the calculated magnetic order, leaves out its orbital and dipolar parts, which can be as large, and isn't given as a value. It has hardly been tested at this nucleus, and may be several times off.", "The isomer shift is against a source of ¹⁸⁹Ir, from the density at the nucleus by a straight line that is fitted to the measured shifts of 5 sites. So few sites, none of them in an alloy, make the known error itself unsure, and three of them are complex ions, which we calculated in salts of our own choice. We haven't compared this nucleus's calculated couplings with measured ones.", "Spin–orbit coupling is left out, which can move the gradients at and beside Os. In our tests it moved some heavy elements' by next to nothing, and Bi's in Bi₂Se₃ by over half.", "The gradients are those of the magnetic state, whose order, uneven filling of the orbitals or slight distortion can give a site a gradient or an asymmetry that the structure's symmetry forbids.", "The gradient at Os depends on how its open d shell is filled, which spin–orbit coupling, left out here, can change. In our tests on four salts of Fe with nearly degenerate d orbitals, the splittings were mostly 1.6 to 3 times too large.", "Where the asymmetry is near 1, the signs and Vzz's axis say little.", "The remaining notes are on the crystal's structure and ground state.", "The magnetic orders were compared without spin–orbit coupling, which is strong on Os, and can change which is lowest.", "r²SCAN can choose the wrong magnetic order, or give one to a crystal that really has none."], "caution": "The crystal's structure or ground state is in some doubt; see the notes after the results.", "values": {"sites": {"Os": {"isomer_shift_mm_per_s": -0.13, "quadrupole_coupling_mm_per_s": 0.81, "Vzz_1e21_V_per_m2": 1.13, "asymmetry": 0.82, "Vzz_axis": "at 26° to its shortest bond (to O)", "contact_hyperfine_field_T": null}}}, "structure": {"cell": {"a": 5.779, "b": 5.825, "c": 9.997, "beta": 125}, "sites": [["Sr", "4e", 0.2581, 0.0337, 0.7507], ["Y", "2a", 0, 0, 0], ["Os", "2d", 0.5, 0, 0.5], ["O", "4e", 0.1945, 0.0176, 0.2661], ["O", "4e", 0.2675, 0.6996, 0.0371], ["O", "4e", 0.3421, 0.2292, 0.0389]], "relaxed_in": "r²SCAN", "starting_structure": "a calculated one from the Materials Project"}, "ground_state": {"method": "r²SCAN", "program": "dft", "energy_above_hull_meV_per_atom": 0, "magnetic_order": "antiferromagnetic"}, "notes_on_the_results": {"notes": ["At Os the calculation gives a contact hyperfine field of size 105.8 T.", "By Löwdin's projections in the DFT code, Os's d orbitals hold 5.68 electrons, and dxy + dx²−y² − (dxz + dyz)/2 − dz² is 0.00, with z along the axis of Vzz. These counts move charge from anions to cations, so they compare only between sites with like neighbours, and to about 0.03 electron. A positive imbalance makes Vzz more positive, but uneven p orbitals, which aren't counted, often outweigh it.", "The remaining notes are on the crystal's structure and ground state.", "Without a U, the gap in r²SCAN of a compound with moments on an open d shell can be several times too narrow."]}, "run_times": {"this_property": ["r²SCAN single point with electric field gradients (20 atoms, 150 k-points, spin-polarised): 4.0 min on 4 vCPUs (Intel Xeon).", "r²SCAN single point (20 atoms, 150 k-points, spin-polarised): 45 s on 16 vCPUs (AMD EPYC).", "Together these used 28 vCPU-minutes."]}}